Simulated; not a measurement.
{"formula": "SrPb2Br6·5H2O", "space_group": "C2/c", "property": "effective masses", "method": {"name": "r²SCAN without spin–orbit coupling or phonons, as the bare bands' conductivity masses, averaged over each edge's carriers at 300 K", "program": "The DFT code and BoltzTraP2 26.3.1"}, "notes": ["A carrier's mass is the harmonic mean over directions.", "The distance to the next band is the least at one k-point, among the states within 0.1 eV of the edge.", "Spin–orbit coupling on its heavy atoms can change the masses markedly.", "Coordinates of k are in the reciprocal axes of the conventional cell.", "The remaining notes are on the crystal's structure and ground state.", "The gap in r²SCAN is typically 20 to 30% too narrow, by our tests.", "With spin–orbit coupling a gap in r²SCAN is usually too narrow, so it needn't be nearer the real one than the gap without."], "caution": "Some of these results are doubtful; see the notes after them.", "structure": {"cell": {"a": 15.309, "b": 12.35, "c": 9.315, "beta": 114.67}, "sites": [["Sr", "4e", 0, 0.0128, 0.25], ["Pb", "8f", 0.1425, 0.4127, 0.9718], ["O", "4e", 0, 0.2169, 0.25], ["O", "8f", 0.0705, 0.0891, 0.5597], ["O", "8f", 0.1743, 0.076, 0.3112], ["H", "8f", 0.0548, 0.2644, 0.2731], ["H", "8f", 0.0524, 0.1652, 0.5491], ["H", "8f", 0.1405, 0.0915, 0.6128], ["H", "8f", 0.1796, 0.1123, 0.2222], ["H", "8f", 0.2095, 0.1215, 0.402], ["Br", "8f", 0.0668, 0.3712, 0.6077], ["Br", "8f", 0.1469, 0.1657, 0.9664], ["Br", "8f", 0.1935, 0.3688, 0.3166]], "relaxed_in": "r²SCAN", "starting_structure": "a calculated one from the Materials Project"}, "values": {"electron_mass_mₑ": 1.6, "electron_masses_by_direction_mₑ": {"at 3° from [10−1]": 1.2, "along b": 1.5, "at 20° from the normal to the ab plane": 2.4}, "electron_density_of_states_mass_mₑ": 2.3, "effective_density_of_conduction_states_at_300_K_per_cm3": 9e+19, "conduction_bottom_at": "zone-boundary point k = (0.5, 0.5, 0)", "distance_to_the_next_conduction_band_eV": 0.18, "hole_mass_mₑ": 6.1, "hole_masses_by_direction_mₑ": {"at 4° from [10−1]": 3.3, "at 20° from the normal to the ab plane": 11, "along b": 11}, "hole_density_of_states_mass_mₑ": 8.5, "effective_density_of_valence_states_at_300_K_per_cm3": 6.3e+20, "valence_top_at": "near k = (0.9, 0.11, −0.38)", "distance_to_the_next_valence_band_eV": 0.0}, "ground_state": {"method": "r²SCAN", "program": "dft", "energy_above_hull_meV_per_atom": 0, "magnetic_order": "none"}, "notes_on_the_results": {"on_the_method": {"known_error": "We have no test on bands as narrow as its holes', whose masses depend strongly on the functional, and whose real carriers often hop as small polarons."}}, "run_times": {"this_property": ["r²SCAN single point with band energies, 7 runs (48 atoms, 12 k-points): from 11 s (bands at 1 k-point) to 1.9 min (bands at 320 k-points) on 16 vCPUs (AMD EPYC), summing to 6.0 min.", "BoltzTraP2, band interpolation and Boltzmann transport (48 atoms, 14 bands, 448 irreducible k-points): 20 s on 4 vCPUs (Intel Xeon).", "Together these used 97 vCPU-minutes."]}}